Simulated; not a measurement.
{"formula": "CsTl2PBr6", "space_group": "R3m", "property": "spin–orbit splittings at the band edges", "method": {"name": "r²SCAN with spin–orbit coupling", "program": "dft", "known_error": "In our tests on 11 semiconductors with no atom heavier than tellurium, r²SCAN's split-off energies were typically 5% under the measured ones (in Carrier and Wei, arXiv:cond-mat/0403409), while its gaps are usually too narrow, and its spin splittings have had only one test against measurement (Sakano et al., arXiv:1205.3005)."}, "notes": ["The bands, and so the gap, were made self-consistent with spin–orbit coupling, with no atom moved.", "Coordinates of k are in the reciprocal axes of the conventional cell.", "The remaining notes are on the crystal's structure and ground state.", "Without spin–orbit coupling, the gap in r²SCAN+rVV10 of a halide of Tl or Pb is typically about 10% too narrow.", "With spin–orbit coupling a gap in r²SCAN+rVV10 is usually too narrow, so it needn't be nearer the real one than the gap without."], "caution": "The crystal's structure or ground state is in some doubt; see the notes after the results.", "values": {"r²SCAN_gap_without_the_coupling_eV": 2.48, "r²SCAN_gap_with_the_coupling_eV": 2.32, "valence_top_at": "near k = (0.17, 0.17, 1.5)", "conduction_bottom_at": "near k = (0, 0.01, 0.03)", "valence_spin_splitting_meV": 46, "conduction_spin_splitting_meV": 6, "conduction_spin_splitting_coefficient_α_eV_Å": 0.26}, "structure": {"cell": {"a": 7.55, "c": 22.75}, "sites": [["Cs", "3a", 0, 0, 0], ["Tl", "3a", 0, 0, 0.2334], ["Tl", "3a", 0, 0, 0.7602], ["P", "3a", 0, 0, 0.4047], ["Br", "9b", 0.1682, 0.8318, 0.3277], ["Br", "9b", 0.1774, 0.8226, 0.1287]], "relaxed_in": "r²SCAN+rVV10", "starting_structure": "a calculated one from the Alexandria database"}, "ground_state": {"method": "r²SCAN+rVV10", "program": "dft", "energy_above_hull_meV_per_atom": 92, "magnetic_order": "none"}, "notes_on_the_results": {"notes": ["Without the coupling, neither edge is a threefold level that lies clear of the other bands, so no split-off energy is given.", "Spins at the valence edge: the band's two branches lie 46 meV apart. The edge is a valley away from the k-points at which time reversal makes them meet, so it has no linear coefficient. Of such points the band comes nearest to the edge at the zone-boundary point k = (0, 0.5, 1), 139 meV lower, near which its branches part by 2αk, with α of 0.22 eV Å along [1 0 0], 0.15 roughly along [1 3 1], and next to nothing at right angles to both.", "Spins at the conduction edge: the band's two branches lie 6.3 meV apart. The edge lies 0.015 Å⁻¹ from Γ, where time reversal makes them meet, and 1.6 meV lower than the band there. Near Γ they part by 2αk, with a linear coefficient α of 0.26 eV Å across [0 0 1] and next to nothing along it. The spins circle round the point at right angles to k, in Rashba's pattern. Their component along any one axis makes up at most 50% of their squared length, with each direction of k weighted by its splitting squared. Rashba's pattern makes up 100% of the spins' squared length, with the same weights.", "The remaining notes are on the crystal's structure and ground state.", "The crystal's relaxation began in space group R3 with 10 atoms in the primitive cell, and ended within 0.03 Å of the higher symmetry of space group R3m.", "The crystal's strongest bonds, judged by their lengths, formed layers before its relaxation, and now form a three-dimensional network."]}, "run_times": {"this_property": ["r²SCAN single point, 2 runs (10 atoms): 5 s (25 k-points) and 8 s (100 k-points) on 4 vCPUs.", "r²SCAN single point with band energies, 2 runs (10 atoms, 25 k-points): 12 s (bands at 33 k-points) and 19 s (bands at 51 k-points) on 4 vCPUs (AMD EPYC).", "r²SCAN+SOC single point with band energies (10 atoms, 25 k-points, with a search for the band edges over many further k-points): 18 s on 16 vCPUs (AMD EPYC).", "Together these used 7.7 vCPU-minutes."]}}